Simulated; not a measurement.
{"formula": "VRh2Zn", "space_group": "Fm-3m", "property": "magnetic ground state among collinear orders", "method": {"name": "r²SCAN", "program": "dft", "known_error": "On metals of V to Ni other than oxides and halides in our tests, it told rightly whether a magnet has a net moment or is an antiferromagnet in 82 of 96, made strong magnets' net moments 14% too large on average, and gave moments to 13 of 22 that have no magnetic order. Its competing phases and elements may have used any of our builds. Put on one zero, their energies agreed within 0.13 meV per atom in nine of ten, but about one magnetic run in fifty ended in another state."}, "notes": ["The moments are spins alone, and a site's is that within a sphere whose radius is about 0.4 of its atom's shortest bond.", "The polarisation is averaged over about 0.1 eV.", "Moments that are too large can reverse the polarisation's sign, as they do in iron.", "In our tests r²SCAN made most magnetic metals' net moments too large, a few by over half. A weak moment can be several times too large, and even a large one may not be real."], "caution": "Some of these results are doubtful; see the notes after them.", "values": {"magnetic_order": "ferromagnetic", "kind_of_order_is_decided_in_this_method": false, "net_moment_μB_per_formula_unit": 0.93, "magnetisation_T": 0.2, "site_moments_μB": {"V": [1.15, 0.26], "Rh": 0.11}, "spin_polarisation_at_fermi_level_percent": 65, "list_of_orders_from_another_structure_or_filling": [{"order": "parallel spins", "energy_meV_per_magnetic_atom": 0}, {"order": "spins opposed in 2/3 of the V–V pairs at 4.23 Å and 1/3 at 5.99 Å (1.0 μB on V)", "energy_meV_per_magnetic_atom": 46}, {"order": "spins opposed in 2/3 of the V–V pairs at 4.23 Å and none at 5.99 Å (0.9 μB on V)", "energy_meV_per_magnetic_atom": 56}, {"order": "spins opposed in half of the V–V pairs at 4.23 Å and all at 5.99 Å", "energy_meV_per_magnetic_atom": 58}]}, "structure": {"cell": {"a": 5.988}, "sites": [["V", "4a", 0, 0, 0], ["Rh", "8c", 0.25, 0.25, 0.25], ["Zn", "4b", 0.5, 0.5, 0.5]], "relaxed_in": "r²SCAN", "starting_structure": "a calculated one from the Materials Project"}, "ground_state": {"method": "r²SCAN", "program": "dft", "energy_above_hull_meV_per_atom": 20}, "notes_on_the_results": {"notes": ["By their coarse meshes of k-points, the list's energies can be several meV off.", "The runs in the list of orders had another structure, spin state or filling of the orbitals than the ground state, so their energies don't measure the coupling of its spins.", "The magnetic order is undecided, since no other order was obtained on this structure. The values are for the one that reached it.", "This is the lowest state found from six collinear starts. The list's distances and energies, per magnetic atom, are from rougher runs with fewer k-points, on the structure to which parallel spins first relaxed. The list leaves out further states, from +62 up. The atoms that count as magnetic here are half of the V.", "Parallel spins gain 56 meV per magnetic atom by a distortion that changes the crystal's symmetry, to which an opposed start led. No other order was obtained there, so none is compared with it.", "A distortion to a lower symmetry strains the crystal by up to 0.9% and shifts atoms by up to 0.05 Å, which is averaged out in the structure that is given."]}}